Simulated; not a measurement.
{"formula": "Li4BeF6", "space_group": "Cc", "property": "effective masses", "method": {"name": "r²SCAN without spin–orbit coupling or phonons, as the bare bands' conductivity masses, averaged over each edge's carriers at 300 K", "program": "The DFT code and BoltzTraP2 26.3.1", "known_error": "We have no test on bands as narrow as its holes', whose masses depend strongly on the functional, and whose real carriers often hop as small polarons, while in our tests the electrons' masses of 12 semiconductors were 8% off HSE06's."}, "notes": ["A carrier's mass is the harmonic mean over directions.", "The distance to the next band is the least at one k-point, among the states within 0.1 eV of the edge.", "The remaining notes are on the crystal's structure and ground state.", "The gap of a halide in r²SCAN is typically 25 to 35% too narrow, by our tests."], "structure": {"cell": {"a": 9.331, "b": 5.343, "c": 9.378, "beta": 110.71}, "sites": [["Li", "4a", 0, 0.0917, 0], ["Li", "4a", 0.1371, 0.28, 0.3401], ["Li", "4a", 0.3172, 0.3932, 0.681], ["Li", "4a", 0.3444, 0.1094, 0.9914], ["Be", "4a", 0.0717, 0.2297, 0.7486], ["F", "4a", 0.1272, 0.4684, 0.6925], ["F", "4a", 0.1332, 0.0105, 0.1997], ["F", "4a", 0.1356, 0.2385, 0.9234], ["F", "4a", 0.3244, 0.2405, 0.503], ["F", "4a", 0.397, 0.2836, 0.1782], ["F", "4a", 0.4502, 0.2907, 0.8792]], "relaxed_in": "r²SCAN", "starting_structure": "a calculated one from the Alexandria database"}, "values": {"electron_mass_mₑ": 0.79, "electron_masses_by_direction_mₑ": {"along [10−1]": 0.77, "along b": 0.79, "along [101]": 0.8}, "electron_density_of_states_mass_mₑ": 0.78, "effective_density_of_conduction_states_at_300_K_per_cm3": 1.7e+19, "conduction_bottom_at": "Γ", "distance_to_the_next_conduction_band_eV": 1.43, "hole_mass_mₑ": 12, "hole_masses_by_direction_mₑ": {"at 5° from a": 8.2, "along b": 10, "at 5° from the normal to the ab plane": 42}, "hole_density_of_states_mass_mₑ": 15, "effective_density_of_valence_states_at_300_K_per_cm3": 1.4e+21, "valence_top_at": "Γ", "distance_to_the_next_valence_band_eV": 0.0}, "ground_state": {"method": "r²SCAN", "program": "dft", "energy_above_hull_meV_per_atom": 46, "magnetic_order": "none"}, "run_times": {"this_property": ["r²SCAN single point with band energies, 5 runs (22 atoms, 50 k-points): from 10 s (bands at 69 k-points) to 29 s (bands at 320 k-points) on 16 vCPUs (Intel Xeon), summing to 2.0 min.", "BoltzTraP2, band interpolation and Boltzmann transport (22 atoms, 12 bands, 451 irreducible k-points): 6 s on 4 vCPUs (AMD EPYC).", "Together these used 32 vCPU-minutes."]}}